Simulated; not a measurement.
{"material": "perovskite LaAlO₃, as a (110) film at −2% biaxial strain", "wanted": "its permittivity, soft modes and gap, as a capacitor's dielectric", "series": ["perovskite LaAlO₃, as a (hkl) film at −2% biaxial strain: the film's plane changes", "perovskite LaAlO₃, as a (110) film under biaxial strain: the strain changes", "perovskite LaMO₃, as a (110) film at −2% biaxial strain: M changes"], "method": "Plane-wave PAW DFT in VASP 6.6.1 (a patched build, r10), at 0 K and without spin, in a neutral periodic cell, La₄Al₄O₁₂. It has a cutoff of 600 eV, mostly the GW potentials, a correction for Pulay stress, and 16 k-points, moved a quarter of a step off Γ. The learned potential PET-MAD searched for distortions from 34 shaken starts, in 2 orientations, and PBEsol relaxed its lowest 2 minima and went on from the lowest. Each functional relaxed the atoms and the lattice itself, and went on downhill wherever a vibration at Γ was unstable, alone or with a strain, whose stiffness was taken from the learned potential. So only distortions with this cell's period were tried. The film is a bulk cell with no surfaces, which can stretch and shear out of its plane. Its strain is counted from the stress-free cell's lattice in the same functional, made cubic at its own volume, and is positive in tension. Force constants are by central differences: along all 57 directions in PBEsol, and along the soft and polar ones (8 in r²SCAN+rVV10 and 8 in the LDA) in the others, with PBEsol's between the rest. Optical permittivities and Born charges are by perturbation theory, which VASP doesn't have for meta-GGAs. So each permittivity that is labelled r²SCAN+rVV10 has that functional's structure and forces, but PBEsol's optical part and Born charges on that structure. For fields of 1 MV/cm, the atoms are relaxed at fixed strain under the field's forces on their zero-field Born charges, with the symmetry that the field leaves. Gaps are on a finer mesh through Γ. A hybrid's is for the r²SCAN+rVV10 structure, as PBEsol's gap there plus the hybrid's change from it on a coarse mesh. The dielectric-dependent hybrid is PBE0 with its share of exact exchange set to 1 over PBEsol's mean optical permittivity there.", "definitions": "Permittivities are relative and at fixed strain, for one domain with classical ions at 0 K, and have no part from moving walls, hopping defects or carriers. a, b and c are the conventional axes of the ideal perovskite structure, as this cell deforms them. Where it shears them, values along a, b and c are along the three perpendicular directions that lie nearest to them. A mean is a third of the trace. A numerical range is for every force constant being 0.1 eV/Å² stiffer or softer, and a permittivity is given as over a value where a direction that carries a dipole is too flat to resolve. The permittivity between two fields is the change in electric displacement over the change in field, each applied to the relaxed cell. An axis's soft mode is the lowest transverse vibration that gives at least a tenth of the ions' permittivity along it, or else the one that gives most. Where several give about a tenth, a slight change in the forces can change which that is. Even with no strain, a film's plane can split equal vibrations, and so their share. A negative frequency is an imaginary one. A polar distortion is one that allows a polarisation which the ions on their ideal sites wouldn't, and may be only a dopant's off-centring. Shifts are from the nearest ideal sites, less the anions' mean shift. Their polarisation has no part from the electrons, and includes that of the atoms that move around a dopant or vacancy, which isn't ferroelectricity. Space groups hold within 0.012 Å, and coordinations are Hoppe's effective ones. A cell's framework is the bonds of the cations on Al's sites, up to 1.3 times each one's mean length. The cell counts as its phase while it keeps most of the ideal framework's bonds, gains few others, and keeps roughly its shape, so it may be tilted, distorted, or rebuilt around a dopant.", "known_errors": ["Against measurements, where the first method is judged by marks that were set beforehand. In these checks alone, a cell with any polar distortion counts as having a 1/ε of 0, since none of the measured crystals is ferroelectric.", "1/ε of zirconates, hafnates, scandates and like perovskites at room temperature, in r²SCAN+rVV10, PBEsol and the LDA: 22 values are off by a mean 10%, 13% and 11%, or with signs −2.5%, −8% and −2.3% (mark 20%). That passes.", "1/ε between undoped oxides or their axes, in r²SCAN+rVV10, PBEsol and the LDA: 20 changes are off by 23%, 24% and 26% of their mean size (mark 50%); the sign is right in 20, 20 and 20 of 20 (mark 80%). That passes. Scored again afterwards, with each polar cell's own permittivity: 20 changes are off by 24%, 26% and 26% of their mean size; the sign is right in 20, 19 and 20 of 20.", "Anatase's soft mode under strain, with no measurement on strained rutile, in r²SCAN+rVV10, PBEsol and the LDA: 3 changes are off by 113%, 121% and 62% of their mean size (mark 50%); the sign is right in 3, 3 and 3 of 3 (mark 100%). That misses.", "The permittivity in a field has no check against measurements for such oxides.", "Undoped oxides' soft modes at room temperature, in r²SCAN+rVV10, PBEsol and the LDA: 11 values are off by a mean 17%, 27% and 15%, or with signs −14%, −27% and −9% (mark 15%). That misses.", "Lattice constants from rutile to RuO₂, IrO₂ and SnO₂, in r²SCAN+rVV10, PBEsol and the LDA: 6 changes are off by 10%, 17% and 16% of their mean size (mark 20%); the sign is right in 6, 6 and 6 of 6 (mark 100%). That passes.", "Undoped oxides' lattice constants at room temperature, in r²SCAN+rVV10, PBEsol and the LDA: 12 values are off by a mean 0.2%, 0.3% and 1.2%, or with signs −0.2%, −0.3% and −1.2% (mark 0.5%). That passes.", "Undoped oxides' optical permittivity, which for the first method is PBEsol's on its structure, in r²SCAN+rVV10, PBEsol and the LDA: 7 values are off by a mean 15%, 16% and 15%, or with signs 15%, 16% and 15% (mark 10%). That misses.", "Undoped oxides' gaps, mostly optical ones, in HSE06, the dielectric-dependent hybrid, r²SCAN+rVV10, PBEsol and the LDA: 18 values are off by a mean 8%, 6%, 29%, 42% and 40%, or with signs −2.6%, 3.0%, −29%, −42% and −40% (mark 10%); 11 changes are off by 38%, 20%, 38%, 48% and 43% of their mean size (mark 50%); the sign is right in 10, 11, 10, 9 and 10 of 11 (mark 80%). That passes.", "A ferroelectric cell's permittivity is that of one frozen domain. So a dopant or strain that makes it more polar can lower it here, and yet raise it at room temperature, by bringing the Curie point nearer. No such permittivity has a check against measurements.", "A finer k-mesh moved a soft mode's force constant by up to 0.1 eV/Å² in rutile, anatase and SrTiO₃, which is about 3% of a permittivity of 100, and 30% of one of 1,000. Equivalent axes can differ by as much. Four cases were repeated whole on finer meshes, which moved their gaps by under 1%.", "In the first 63 repeats in Quantum ESPRESSO, with other potentials, PBEsol's 1/ε differed by a median 3%. Soft crystals differed more: KTaO₃'s permittivity was about 330 here and 2,500 there, and BaO's 109 and 75.", "The learned potential slightly favours polar forms. Of the first 135 cells that were searched again from another seed, two ended lower, by 1 and 4 meV per formula unit. "], "static_permittivity_normal_to_the_film": {"r²SCAN+rVV10": 24.5, "PBEsol": 24.1, "LDA": 23.2}, "static_permittivity_along_a_b_c": {"r²SCAN+rVV10": [23.6, 23.6, 21.6], "PBEsol": [24.1, 24.1, 22.3], "LDA": [22.9, 22.9, 21.2]}, "mean_static_permittivity": {"r²SCAN+rVV10": 22.9, "PBEsol": 23.5, "LDA": 22.3}, "principal_static_permittivities": {"r²SCAN+rVV10": [21.6, 22.8, 24.5], "PBEsol": [22.3, 24.1, 24.1], "LDA": [21.2, 22.6, 23.2]}, "optical_permittivity_along_a_b_c": {"PBEsol on the r²SCAN+rVV10 structure": [4.84, 4.84, 4.77], "PBEsol": [4.81, 4.81, 4.72], "LDA": [4.79, 4.79, 4.71]}, "normal to the film": {"static_permittivity's_numerical_range": {"r²SCAN+rVV10": [24.2, 24.7], "PBEsol": [23.9, 24.4], "LDA": [23.0, 23.4]}, "permittivity_between_fields_of_±1_MV_per_cm": {"r²SCAN+rVV10": 24.5, "PBEsol": 24.2, "LDA": 23.3}, "polarisation_gained_in_each_field_uC_per_cm2": {"r²SCAN+rVV10": [2.08, 2.08], "PBEsol": [2.05, 2.05], "LDA": [1.97, 1.97]}, "energy_stored_in_each_field_J_per_cm3": {"r²SCAN+rVV10": [1.04, 1.04], "PBEsol": [1.03, 1.03], "LDA": [0.99, 0.99]}}, "soft_mode_along_a_b_c_per_cm": {"r²SCAN+rVV10": [190, 190, 197], "PBEsol": [192, 192, 191], "LDA": [198, 198, 200]}, "its_share_of_the_ions'_permittivity": {"r²SCAN+rVV10": [0.39, 0.39, 0.76], "PBEsol": [0.36, 0.36, 0.76], "LDA": [0.37, 0.37, 0.75]}, "the_cell's_lowest_and_highest_optical_vibration_per_cm": {"PBEsol": [72, 781]}, "gap_eV": {"r²SCAN+rVV10": 4.05, "PBEsol": 3.58, "LDA": 3.55, "HSE06": 5.02, "dielectric-dependent hybrid": 5.4}, "dielectric-dependent_hybrid's_share_of_exact_exchange": 0.208, "space_group": {"r²SCAN+rVV10": "Imma", "PBEsol": "Imma", "LDA": "Imma"}, "a_b_c_A": {"r²SCAN+rVV10": [3.768, 3.767, 3.705], "PBEsol": [3.769, 3.769, 3.704], "LDA": [3.738, 3.738, 3.673]}, "angles_deg": {"r²SCAN+rVV10": [90.0, 90.0, 88.1], "PBEsol": [90.0, 90.0, 88.0], "LDA": [90.0, 90.0, 88.0]}, "volume_per_formula_unit_A3": {"r²SCAN+rVV10": 52.56, "PBEsol": 52.58, "LDA": 51.31}, "mean_polar_shift_of_Al_along_a_b_c_A": {"r²SCAN+rVV10": [0.0, 0.0, 0.0], "PBEsol": [0.0, 0.0, 0.0], "LDA": [0.0, 0.0, 0.0]}, "mean_angle_at_the_anions_that_join_octahedra_deg": {"r²SCAN+rVV10": 171.0, "PBEsol": 168.2, "LDA": 169.3}, "as_a_film": {"normal_along_a_b_c": [0.71, 0.71, 0.0], "mean_stress_in_the_plane_GPa": {"r²SCAN+rVV10": -9.6, "PBEsol": -8.5, "LDA": -9.2}, "energy_over_the_stress-free_cell_meV_per_formula_unit": {"r²SCAN+rVV10": 60.0, "PBEsol": 51.2, "LDA": 54.6}}, "what_explains_them_in_r²SCAN+rVV10": {"by_element": {"La": {"mean_bond_A": 2.624, "shortest_bond_A": 2.512, "coordination": 11.4, "largest_shift_A": 0.01, "mean_PBEsol_born_charge_along_a_b_c_e": [4.5, 4.5, 4.37]}, "Al": {"mean_bond_A": 1.879, "shortest_bond_A": 1.862, "coordination": 6.0, "largest_shift_A": 0.0, "mean_PBEsol_born_charge_along_a_b_c_e": [2.91, 2.91, 2.89]}, "O": {"largest_shift_A": 0.19, "mean_PBEsol_born_charge_along_a_b_c_e": [-2.47, -2.47, -2.42]}}, "framework's_bonds": {"ideal": 24, "lost": 0, "new": 0}, "valence_edge": {"over_the_mean_potential_at_the_oxygen_cores_eV": 121.98, "elements'_shares": {"O": 0.95}}, "conduction_edge": {"over_the_mean_potential_at_the_oxygen_cores_eV": 126.03, "elements'_shares": {"La": 0.87, "O": 0.13}}}, "changes": {"from": "perovskite LaAlO₃, as a (110) film at 0% biaxial strain", "1000 over the static permittivity normal to the film": {"r²SCAN+rVV10": 3.9, "PBEsol": 6.3, "LDA": 5.4, "methods_agree_on_the_sign": "yes"}, "1000 over the mean static permittivity": {"r²SCAN+rVV10": 5.4, "PBEsol": 5.3, "LDA": 5.5, "methods_agree_on_the_sign": "yes"}, "the permittivity between fields of ±1 MV/cm normal to the film": {"r²SCAN+rVV10": -2.5, "PBEsol": -4.5, "LDA": -3.4, "methods_agree_on_the_sign": "yes"}, "the gap, in eV": {"r²SCAN+rVV10": -0.27, "PBEsol": -0.31, "LDA": -0.3, "HSE06": -0.28, "dielectric-dependent hybrid": -0.28, "methods_agree_on_the_sign": "yes"}}, "r²SCAN+rVV10_structure": {"cell_A": [[3.767, 0.062, -3.705], [3.767, 0.062, 3.705], [-0.124, -7.534, 0.0]], "fractional_positions": {"La": "0.9994 0.9994 0.5006; 0.0006 0.0006 0.9994; 0.5006 0.5006 0.4994; 0.4994 0.4994 0.0006", "Al": "0.0000 0.5000 0.7500; 0.0000 0.5000 0.2500; 0.5000 0.0000 0.7500; 0.5000 0.0000 0.2500", "O": "0.0172 0.4828 0.5000; 0.9828 0.5172 0.0000; 0.2327 0.2327 0.7674; 0.4828 0.0172 0.5000; 0.2673 0.2673 0.2326; 0.5172 0.9828 0.0000; 0.2671 0.7329 0.7500; 0.2329 0.7671 0.2500; 0.7329 0.2671 0.7500; 0.7673 0.7673 0.7326; 0.7671 0.2329 0.2500; 0.7327 0.7327 0.2674"}}, "run_times": ["a search with the learned potential PET-MAD, 2 runs (20 atoms): 75 to 97 s each on 16 vCPUs (AMD EPYC).", "PBEsol relaxation in VASP, 7 runs (20 atoms): 97 to 380 s each on 16 vCPUs (AMD EPYC, Intel Xeon).", "PBEsol forces on displaced atoms in VASP, 4 runs (20 atoms): 446 to 889 s each on 16 vCPUs (AMD EPYC, Intel Xeon).", "r²SCAN+rVV10 relaxation in VASP, 2 runs (20 atoms): 671 to 984 s each on 16 vCPUs (AMD EPYC).", "PBEsol permittivity and Born charges by perturbation theory in VASP, 3 runs (20 atoms): 347 to 805 s each on 16 vCPUs (AMD EPYC, Intel Xeon).", "r²SCAN+rVV10 forces on displaced atoms in VASP, 4 runs (20 atoms): 450 to 617 s each on 16 vCPUs (AMD EPYC).", "r²SCAN+rVV10 relaxation under constant forces in VASP (20 atoms): 868 s on 16 vCPUs (AMD EPYC).", "r²SCAN+rVV10 levels on a fine mesh in VASP (20 atoms): 256 s on 16 vCPUs (AMD EPYC).", "PBEsol relaxation under constant forces in VASP (20 atoms): 90 s on 16 vCPUs (Intel Xeon).", "PBEsol levels on a fine mesh in VASP, 3 runs (20 atoms): 130 to 278 s each on 16 vCPUs (AMD EPYC).", "LDA relaxation in VASP, 2 runs (20 atoms): 138 to 229 s each on 16 vCPUs (AMD EPYC, Intel Xeon).", "LDA forces on displaced atoms in VASP, 2 runs (20 atoms): 296 to 360 s each on 16 vCPUs (AMD EPYC).", "LDA permittivity and Born charges by perturbation theory in VASP (20 atoms): 321 s on 16 vCPUs (AMD EPYC).", "LDA relaxation under constant forces in VASP (20 atoms): 156 s on 16 vCPUs (AMD EPYC).", "LDA levels on a fine mesh in VASP (20 atoms): 214 s on 16 vCPUs (AMD EPYC).", "HSE06 single point in VASP, 2 runs (20 atoms): 255 to 284 s each on 32 vCPUs (AMD EPYC).", "dielectric-dependent hybrid single point in VASP (20 atoms): 273 s on 32 vCPUs (AMD EPYC)."]}